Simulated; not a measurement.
{"material": "Ti₂Pd₃ on AlN(10-10)", "family": "contacts to nitride semiconductors", "design": {"semiconductor": "AlN", "face": "(10-10)", "contact": "Ti2Pd3"}, "name": "Ti₂Pd₃ on AlN(10-10)", "semiconductor": "AlN", "semiconductor_face": "(10-10)", "contact": "Ti2Pd3", "contact_structure": "relaxed from COD 1522188", "contact_space_group": "Cmcm", "spin": "none, so any magnetic order is left out", "terminating_element": null, "segregated_element": null, "method": "Periodic cells of alternating semiconductor and contact, each with two interfaces and its own orientation of the contact, which takes the strain. The learned potential PET-MAD chose each cell's endings and arrangement. Our DFT code then relaxed all but the semiconductor's middle in r²SCAN (PAW, 480 eV). A barrier joins r²SCAN's Fermi level to the bulk's HSE06 band edges through the electrostatic potential in that middle, with spin–orbit coupling in the valence edge. It and the interface energy are means of the cell's two interfaces. The interface energy is against the bulk semiconductor and the strained contact, whose strain energy is the learned potential's, at the chemical potentials given, which are in the middle of any range that is left free, and against the pure element for any added atoms. That with no reservoir has each cell at the potentials that favour it least, of those that the two crystals allow. A relaxation has settled once its forces are under 0.12 eV/Å and the next step promises under 0.03 eV, or once they are under 0.35 eV/Å and two steps have gained under 0.03 eV.", "check_against_measurements": {"summary": "This method failed its comparison with measurements on such contacts. Against published electron barriers of 13 contacts on GaN and AlN, it was 1.16 eV off (root mean square), though studies of n-type and p-type layers differ by more than that among themselves. Within one study, the difference between two contacts was 1.00 eV off, which is worse than the 0.42 eV of predicting none. AlGaN₂, BN, most compounds and interface energies are unchecked. That comparison came before the search was made to favour stoichiometric faces, and a rerun of most of its cases was still worse than predicting none. The calculated gaps of GaN and AlN are 3.15 and 5.61 eV, against a measured 3.43 (Liu et al., MRS Proceedings) and 6.02 (Physical Review B 82, 075208, 2010). So these values are this method's, and aren't known to be a real contact's.", "properties": {}}, "notes": ["every interface is clean and at 0 K; the search lets the outer 3 to 4 Å of each crystal mix, which for a reactive metal can take up most or all of the contact, as that may be only 11 Å thick", "the search is short and can miss the lowest arrangement, and the barriers have no image lowering or band bending", "the k-mesh is shifted to leave out the zone's centre, so states at a band's very edge aren't sampled; a negative barrier means that the Fermi level lies in the band, and its size is rough", "VASP supplied the band edges' small steps from the k-mesh to the true extrema, and the spin–orbit shift", "in choosing the cells, any more or less N than a stoichiometric face has was priced at whichever end of the semiconductor's range of chemical potentials favours it least"], "electron_barrier_eV": 2.54, "hole_barrier_eV": 3.06, "hse06_band_gap_eV": 5.61, "interface_energy_J_per_m2": 1.66, "interface_energy_with_no_reservoir_J_per_m2": 1.75, "values_are": "means over the cells", "cells_without_a_result": 0, "barrier_standard_error_eV": 0.19, "barrier_standard_error_is": "from the 0.27 eV by which such a contact's cells usually scatter", "chemical_potentials_against_the_elements_eV": {"Al": -1.63, "N": -1.63, "Ti": -0.79, "Pd": -0.52}, "cells": [{"contact_face": "(100)", "contact_strains_percent": [6.0, 1.3], "area_angstrom2": 46.3, "formula": "Al57N57Pd33Ti21", "electron_barrier_eV": 2.39, "hole_barrier_eV": 3.22, "interface_energy_J_per_m2": 1.57, "rough_electron_barriers_at_the_semiconductors_upper_and_lower_faces_from_the_field_in_its_middle_eV": [2.28, 2.49], "k_mesh": [6, 4, 1], "largest_force_eV_per_angstrom": 0.071, "relaxation_settled": true, "thickest_mixed_layer_angstrom": 0.0, "contact_atoms": 54, "contact_atoms_over_3.6_angstrom_from_the_semiconductors": 39, "structure_from_the_learned_potential": {"lattice_angstrom": [[0.0, 4.974, 0.0], [-9.318, 0.0, 0.0], [2.444, -2.339, 44.588]], "species": ["Pd", "Pd", "Pd", "Pd", "Pd", "Pd", "Pd", "Pd", "Ti", "Pd", "Ti", "Al", "Al", "N", "N", "Al", "N", "N", "Al", "Al", "N", "N", "Al", "Al", "N", "N", "Al", "Al", "N", "N", "N", "Al", "N", "Al", "Al", "Al", "N", "Al", "N", "Al", "N", "Al", "N", "Al", "N", "Al", "N", "Al", "N", "Al", "N", "Al", "N", "Al", "N", "Al", "N", "Al", "N", "Al", "N", "Al", "N", "Al", "N", "Al", "N", "Al", "N", "Al", "N", "Al", "N", "Al", "N", "Al", "N", "Al", "N", "Al", "N", "Al", "N", "Al", "N", "Al", "N", "Al", "N", "Al", "N", "Al", "N", "Al", "N", "Al", "Al", "Al", "N", "N", "N", "Al", "N", "Al", "Al", "N", "N", "Al", "N", "N", "N", "Al", "Al", "Al", "Al", "Al", "N", "N", "N", "N", "N", "Al", "Al", "N", "Al", "Ti", "Ti", "Ti", "Pd", "Pd", "Pd", "Pd", "Pd", "Pd", "Pd", "Pd", "Ti", "Ti", "Ti", "Ti", "Pd", "Pd", "Pd", "Pd", "Ti", "Ti", "Ti", "Ti", "Pd", "Pd", "Pd", "Pd", "Pd", "Pd", "Pd", "Pd", "Ti", "Ti", "Ti", "Ti", "Pd", "Pd", "Pd", "Pd", "Ti", "Ti", "Ti", "Ti"], "cartesian_positions_angstrom": [[-3.232, 3.374, -15.682], [-5.493, 1.483, -15.535], [-7.914, 3.262, -15.458], [-0.921, 1.465, -15.288], [-5.566, 4.086, -14.216], [-0.952, 3.958, -14.107], [-3.208, 0.536, -13.832], [-8.016, 0.52, -13.625], [-3.249, 2.892, -13.114], [-5.604, 1.686, -12.927], [-7.943, 2.956, -12.786], [-3.118, 0.086, -11.285], [-9.264, 5.013, -11.278], [-6.351, 3.083, -11.246], [-9.213, 3.091, -11.232], [-6.261, 4.989, -11.234], [-3.101, 3.136, -11.204], [-1.526, 0.621, -10.415], [-1.504, 2.52, -10.377], [-4.708, 2.495, -10.365], [-4.674, 0.59, -10.336], [-7.771, 0.593, -10.248], [-7.77, 2.46, -10.153], [-1.547, 4.991, -8.557], [-1.539, 3.086, -8.581], [-4.677, 3.076, -8.57], [-4.664, 4.976, -8.52], [-7.768, 4.972, -8.453], [-7.766, 3.085, -8.442], [-3.099, 0.598, -7.66], [-0.019, 0.601, -7.624], [-3.105, 2.501, -7.656], [-6.202, 0.595, -7.612], [-0.024, 2.495, -7.594], [-6.193, 2.488, -7.59], [-6.208, 0.01, -5.809], [-6.207, 3.089, -5.824], [-3.103, 0.016, -5.836], [-3.105, 3.086, -5.862], [-0.006, 0.014, -5.815], [-0.006, 3.091, -5.827], [-7.765, 2.501, -4.931], [-7.765, 0.602, -4.931], [-4.659, 2.501, -4.931], [-4.659, 0.602, -4.931], [-1.553, 2.501, -4.931], [-1.553, 0.602, -4.931], [-4.659, 0.014, -3.138], [-4.659, 3.089, -3.138], [-1.553, 0.014, -3.138], [-1.553, 3.089, -3.138], [-7.765, 0.014, -3.138], [-7.765, 3.089, -3.138], [-6.212, 2.501, -2.242], [-6.212, 0.602, -2.242], [-3.106, 2.501, -2.242], [-3.106, 0.602, -2.242], [0.0, 2.501, -2.242], [0.0, 0.602, -2.242], [-3.106, 0.014, -0.448], [-3.106, 3.089, -0.448], [0.0, 0.014, -0.448], [0.0, 3.089, -0.448], [-6.212, 0.014, -0.448], [-6.212, 3.089, -0.448], [-4.659, 2.501, 0.448], [-4.659, 0.602, 0.448], [-1.553, 2.501, 0.448], [-1.553, 0.602, 0.448], [-7.765, 2.501, 0.448], [-7.765, 0.602, 0.448], [-1.553, 0.014, 2.242], [-1.553, 3.089, 2.242], [-7.765, 0.014, 2.242], [-7.765, 3.089, 2.242], [-4.659, 0.014, 2.242], [-4.659, 3.089, 2.242], [-3.106, 2.501, 3.138], [-3.106, 0.602, 3.138], [0.0, 2.501, 3.138], [0.0, 0.602, 3.138], [-6.212, 2.501, 3.138], [-6.212, 0.602, 3.138], [0.0, 0.014, 4.931], [0.0, 3.089, 4.931], [-6.212, 0.014, 4.931], [-6.212, 3.089, 4.931], [-3.106, 0.014, 4.931], [-3.106, 3.089, 4.931], [-1.551, 2.501, 5.817], [-1.55, 0.602, 5.836], [-7.764, 2.501, 5.82], [-7.765, 0.602, 5.841], [-4.661, 2.501, 5.817], [-4.662, 0.602, 5.836], [-4.668, 4.986, 7.619], [-1.542, 4.986, 7.619], [-7.764, 4.984, 7.626], [-4.665, 3.088, 7.622], [-1.545, 3.088, 7.622], [-7.763, 3.086, 7.624], [-3.105, 2.498, 8.482], [-3.105, 0.603, 8.507], [-6.214, 2.494, 8.502], [-9.312, 2.494, 8.502], [-9.309, 0.596, 8.556], [-6.219, 0.596, 8.556], [-3.104, 4.985, 10.268], [-3.104, 3.093, 10.285], [-6.219, 3.083, 10.316], [-9.305, 3.084, 10.316], [-6.228, 4.975, 10.346], [-9.297, 4.976, 10.346], [-7.762, 2.486, 11.175], [-4.655, 2.502, 11.159], [-1.552, 2.503, 11.158], [-4.648, 0.614, 11.196], [-1.561, 0.615, 11.195], [-7.763, 0.569, 11.317], [-4.627, 3.143, 12.932], [-1.583, 3.145, 12.93], [-4.486, 0.066, 12.985], [-1.721, 0.068, 12.985], [-7.763, 2.665, 13.06], [-7.761, 0.706, 13.275], [-3.106, 2.448, 14.004], [-6.187, 3.064, 14.124], [-0.026, 3.066, 14.123], [-5.578, 0.833, 15.012], [-0.63, 0.835, 15.013], [-3.104, 4.488, 15.44], [-7.764, 4.45, 15.715], [-7.76, 1.93, 16.588], [-5.405, 3.539, 16.75], [-3.105, 1.888, 16.614], [-0.803, 3.532, 16.744], [-5.443, 1.107, 17.772], [-0.762, 1.102, 17.765], [-7.764, 3.909, 18.239], [-3.103, 3.977, 18.113], [-7.765, 1.399, 19.346], [-3.109, 1.406, 19.349], [-5.425, 3.196, 19.516], [-0.793, 3.196, 19.506], [-7.76, 3.533, 21.08], [-3.108, 3.545, 21.027], [-5.435, 0.749, 20.808], [-0.773, 0.742, 20.789], [-7.757, 1.088, 22.13], [-3.111, 1.098, 22.111], [-5.434, 3.0, 22.258], [-0.774, 2.999, 22.239], [-7.756, 3.561, 23.721], [-3.107, 3.584, 23.665], [-5.437, 0.52, 23.583], [-0.773, 0.514, 23.529], [-5.422, 3.218, 25.013], [-0.784, 3.225, 24.956], [-7.767, 1.021, 24.8], [-3.103, 1.045, 24.76], [-7.747, 3.824, 26.506], [-3.119, 3.851, 26.394], [-5.453, 0.674, 26.339], [-0.771, 0.682, 26.241], [-7.744, 1.294, 27.804], [-3.155, 1.395, 27.721], [-5.462, 3.516, 28.07], [-0.75, 3.532, 27.938]]}, "structure_relaxed_in_r2scan": {"lattice_angstrom": [[0.0, 4.974, 0.0], [-9.318, 0.0, 0.0], [2.518, -2.464, 44.538]], "species": ["Pd", "Pd", "Pd", "Pd", "Pd", "Pd", "Pd", "Pd", "Ti", "Pd", "Ti", "Al", "Al", "N", "N", "Al", "N", "N", "Al", "Al", "N", "N", "Al", "Al", "N", "N", "Al", "Al", "N", "N", "N", "Al", "N", "Al", "Al", "Al", "N", "Al", "N", "Al", "N", "Al", "N", "Al", "N", "Al", "N", "Al", "N", "Al", "N", "Al", "N", "Al", "N", "Al", "N", "Al", "N", "Al", "N", "Al", "N", "Al", "N", "Al", "N", "Al", "N", "Al", "N", "Al", "N", "Al", "N", "Al", "N", "Al", "N", "Al", "N", "Al", "N", "Al", "N", "Al", "N", "Al", "N", "Al", "N", "Al", "N", "Al", "N", "Al", "Al", "Al", "N", "N", "N", "Al", "N", "Al", "Al", "N", "N", "Al", "N", "N", "N", "Al", "Al", "Al", "Al", "Al", "N", "N", "N", "N", "N", "Al", "Al", "N", "Al", "Ti", "Ti", "Ti", "Pd", "Pd", "Pd", "Pd", "Pd", "Pd", "Pd", "Pd", "Ti", "Ti", "Ti", "Ti", "Pd", "Pd", "Pd", "Pd", "Ti", "Ti", "Ti", "Ti", "Pd", "Pd", "Pd", "Pd", "Pd", "Pd", "Pd", "Pd", "Ti", "Ti", "Ti", "Ti", "Pd", "Pd", "Pd", "Pd", "Ti", "Ti", "Ti", "Ti"], "cartesian_positions_angstrom": [[-3.312, 3.479, -15.654], [-5.57, 1.522, -15.526], [-7.987, 3.331, -15.426], [-1.02, 1.562, -15.262], [-5.639, 4.146, -14.139], [-1.024, 4.027, -14.052], [-3.273, 0.566, -13.805], [-8.123, 0.591, -13.648], [-3.285, 2.907, -13.12], [-5.687, 1.714, -12.933], [-7.998, 3.001, -12.796], [-3.118, 0.105, -11.298], [-9.248, 5.047, -11.306], [-6.333, 3.095, -11.216], [-9.207, 3.107, -11.204], [-6.251, 4.997, -11.246], [-3.108, 3.142, -11.208], [-1.518, 0.63, -10.405], [-1.502, 2.531, -10.396], [-4.71, 2.502, -10.367], [-4.665, 0.601, -10.311], [-7.76, 0.601, -10.234], [-7.758, 2.466, -10.165], [-1.541, 4.996, -8.577], [-1.539, 3.092, -8.574], [-4.67, 3.082, -8.551], [-4.658, 4.981, -8.528], [-7.763, 4.978, -8.469], [-7.762, 3.09, -8.432], [-3.091, 0.6, -7.653], [-0.016, 0.603, -7.619], [-3.1, 2.503, -7.664], [-6.198, 0.598, -7.603], [-0.022, 2.499, -7.606], [-6.19, 2.492, -7.595], [-6.208, 0.011, -5.817], [-6.207, 3.089, -5.814], [-3.102, 0.017, -5.846], [-3.105, 3.086, -5.853], [-0.006, 0.014, -5.826], [-0.006, 3.09, -5.821], [-7.765, 2.501, -4.931], [-7.765, 0.602, -4.931], [-4.659, 2.501, -4.931], [-4.659, 0.602, -4.931], [-1.553, 2.501, -4.931], [-1.553, 0.602, -4.931], [-4.659, 0.014, -3.138], [-4.659, 3.089, -3.138], [-1.553, 0.014, -3.138], [-1.553, 3.089, -3.138], [-7.765, 0.014, -3.138], [-7.765, 3.089, -3.138], [-6.212, 2.501, -2.242], [-6.212, 0.602, -2.242], [-3.106, 2.501, -2.242], [-3.106, 0.602, -2.242], [0.0, 2.501, -2.242], [0.0, 0.602, -2.242], [-3.106, 0.014, -0.448], [-3.106, 3.089, -0.448], [0.0, 0.014, -0.448], [0.0, 3.089, -0.448], [-6.212, 0.014, -0.448], [-6.212, 3.089, -0.448], [-4.659, 2.501, 0.448], [-4.659, 0.602, 0.448], [-1.553, 2.501, 0.448], [-1.553, 0.602, 0.448], [-7.765, 2.501, 0.448], [-7.765, 0.602, 0.448], [-1.553, 0.014, 2.242], [-1.553, 3.089, 2.242], [-7.765, 0.014, 2.242], [-7.765, 3.089, 2.242], [-4.659, 0.014, 2.242], [-4.659, 3.089, 2.242], [-3.106, 2.501, 3.138], [-3.106, 0.602, 3.138], [0.0, 2.501, 3.138], [0.0, 0.602, 3.138], [-6.212, 2.501, 3.138], [-6.212, 0.602, 3.138], [0.0, 0.014, 4.931], [0.0, 3.089, 4.931], [-6.212, 0.014, 4.931], [-6.212, 3.089, 4.931], [-3.106, 0.014, 4.931], [-3.106, 3.089, 4.931], [-1.551, 2.5, 5.824], [-1.55, 0.601, 5.832], [-7.765, 2.499, 5.826], [-7.765, 0.6, 5.836], [-4.661, 2.499, 5.824], [-4.662, 0.601, 5.832], [-4.669, 4.984, 7.626], [-1.542, 4.984, 7.626], [-7.765, 4.982, 7.631], [-4.667, 3.085, 7.619], [-1.545, 3.085, 7.619], [-7.765, 3.083, 7.621], [-3.106, 2.496, 8.494], [-3.106, 0.6, 8.501], [-6.216, 2.492, 8.516], [-9.313, 2.492, 8.516], [-9.309, 0.593, 8.548], [-6.22, 0.593, 8.548], [-3.106, 4.985, 10.284], [-3.106, 3.091, 10.278], [-6.222, 3.08, 10.313], [-9.306, 3.08, 10.313], [-6.23, 4.973, 10.36], [-9.299, 4.973, 10.36], [-7.764, 2.478, 11.188], [-4.654, 2.493, 11.167], [-1.557, 2.493, 11.166], [-4.654, 0.609, 11.184], [-1.557, 0.609, 11.184], [-7.764, 0.572, 11.309], [-4.629, 3.141, 12.924], [-1.583, 3.141, 12.923], [-4.483, 0.078, 12.998], [-1.73, 0.078, 12.997], [-7.763, 2.67, 13.063], [-7.764, 0.703, 13.286], [-3.106, 2.444, 14.009], [-6.176, 3.059, 14.129], [-0.035, 3.061, 14.125], [-5.588, 0.84, 15.026], [-0.624, 0.841, 15.024], [-3.108, 4.468, 15.409], [-7.766, 4.435, 15.697], [-7.764, 1.918, 16.621], [-5.403, 3.54, 16.764], [-3.112, 1.856, 16.584], [-0.814, 3.533, 16.752], [-5.429, 1.141, 17.815], [-0.788, 1.14, 17.805], [-7.771, 3.9, 18.193], [-3.106, 3.967, 18.071], [-7.765, 1.402, 19.364], [-3.11, 1.416, 19.349], [-5.429, 3.232, 19.515], [-0.789, 3.231, 19.5], [-7.761, 3.564, 21.062], [-3.112, 3.569, 21.003], [-5.435, 0.808, 20.864], [-0.78, 0.802, 20.838], [-7.76, 1.148, 22.131], [-3.113, 1.146, 22.109], [-5.442, 3.096, 22.237], [-0.773, 3.092, 22.215], [-7.764, 3.616, 23.721], [-3.109, 3.627, 23.654], [-5.444, 0.614, 23.602], [-0.772, 0.599, 23.538], [-5.421, 3.264, 24.96], [-0.798, 3.264, 24.905], [-7.772, 1.054, 24.83], [-3.104, 1.053, 24.788], [-7.748, 3.804, 26.483], [-3.123, 3.825, 26.359], [-5.447, 0.68, 26.34], [-0.778, 0.682, 26.234], [-7.738, 1.282, 27.846], [-3.165, 1.355, 27.782], [-5.472, 3.506, 28.004], [-0.746, 3.536, 27.884]]}}, {"contact_face": "(100)", "contact_strains_percent": [1.1, -5.6], "area_angstrom2": 61.8, "formula": "Al72N72Pd29Ti19", "electron_barrier_eV": 2.7, "hole_barrier_eV": 2.91, "interface_energy_J_per_m2": 1.75, "rough_electron_barriers_at_the_semiconductors_upper_and_lower_faces_from_the_field_in_its_middle_eV": [2.99, 2.41], "k_mesh": [4, 4, 1], "largest_force_eV_per_angstrom": 0.098, "relaxation_settled": true, "thickest_mixed_layer_angstrom": 0.0, "contact_atoms": 48, "contact_atoms_over_3.6_angstrom_from_the_semiconductors": 30, "structure_from_the_learned_potential": {"lattice_angstrom": [[-6.212, 0.0, 0.0], [-3.106, -9.947, 0.0], [-0.894, -3.245, 36.927]], "species": ["Pd", "Pd", "Pd", "Pd", "Pd", "Pd", "Pd", "Pd", "Pd", "Pd", "Pd", "Pd", "Ti", "Ti", "Ti", "Ti", "Al", "Al", "Al", "Al", "N", "N", "N", "N", "Al", "Al", "N", "N", "N", "N", "Al", "Al", "N", "N", "Al", "Al", "Al", "Al", "N", "N", "N", "N", "N", "N", "Al", "Al", "Al", "Al", "Al", "N", "Al", "N", "Al", "N", "Al", "N", "Al", "N", "Al", "N", "Al", "N", "Al", "N", "Al", "N", "Al", "N", "Al", "N", "Al", "N", "Al", "N", "Al", "N", "Al", "N", "Al", "N", "Al", "N", "Al", "N", "Al", "N", "Al", "N", "Al", "N", "Al", "N", "Al", "N", "Al", "N", "Al", "N", "Al", "N", "Al", "N", "Al", "N", "Al", "N", "Al", "N", "Al", "N", "Al", "N", "Al", "N", "Al", "N", "Al", "N", "Al", "N", "Al", "N", "Al", "N", "Al", "N", "Al", "N", "Al", "Al", "Al", "Al", "N", "N", "N", "N", "N", "N", "Al", "Al", "N", "Al", "Al", "N", "Al", "Al", "N", "Al", "N", "N", "N", "Al", "N", "N", "N", "Al", "Al", "Al", "Al", "N", "Ti", "Ti", "Ti", "Pd", "Pd", "Pd", "Pd", "Pd", "Pd", "Pd", "Pd", "Pd", "Pd", "Pd", "Ti", "Ti", "Ti", "Ti", "Ti", "Ti", "Pd", "Pd", "Pd", "Pd", "Pd", "Pd", "Ti", "Ti", "Ti", "Ti", "Ti", "Ti"], "cartesian_positions_angstrom": [[-7.764, -9.457, -15.991], [-4.626, -9.46, -15.99], [-4.646, -3.107, -15.699], [-1.533, -3.101, -15.702], [-4.658, -6.522, -15.401], [-7.742, -6.521, -15.4], [-6.195, -1.224, -14.398], [-3.094, -1.217, -14.405], [-6.197, -4.535, -13.787], [-3.086, -4.535, -13.791], [-7.758, -9.113, -13.372], [-4.65, -9.117, -13.371], [-3.102, -7.089, -13.119], [-6.206, -7.092, -13.116], [-4.637, -2.571, -12.886], [-1.532, -2.568, -12.887], [-3.106, -0.012, -11.345], [-6.212, -0.013, -11.345], [-6.213, -4.891, -11.266], [-3.106, -4.891, -11.267], [-3.11, -1.962, -11.281], [-6.216, -1.962, -11.281], [-6.211, -6.806, -11.202], [-3.105, -6.805, -11.205], [-4.657, -7.491, -10.351], [-7.764, -7.491, -10.351], [-1.554, -4.341, -10.332], [-4.659, -9.4, -10.341], [-4.66, -4.341, -10.333], [-7.765, -9.4, -10.341], [-4.663, -2.464, -10.212], [-1.557, -2.464, -10.212], [-7.765, -6.879, -8.566], [-4.659, -6.879, -8.566], [-7.766, -4.983, -8.522], [-4.66, -4.983, -8.522], [-1.554, 0.02, -8.506], [-4.66, 0.02, -8.506], [-4.661, -1.878, -8.483], [-1.555, -1.878, -8.483], [-3.107, -4.381, -7.64], [-6.213, -4.382, -7.641], [-3.107, -9.345, -7.63], [-6.213, -9.345, -7.63], [-6.212, -7.452, -7.631], [-3.106, -7.452, -7.631], [-6.213, -2.484, -7.584], [-3.108, -2.484, -7.584], [-3.106, -4.965, -5.82], [-3.106, -6.86, -5.848], [-6.212, -4.965, -5.82], [-6.212, -6.86, -5.848], [-3.106, -9.928, -5.818], [-6.212, -1.883, -5.826], [-6.212, -9.928, -5.818], [-3.106, -1.883, -5.826], [-4.659, -7.446, -4.931], [-4.659, -9.345, -4.931], [-7.765, -7.446, -4.931], [-7.765, -9.345, -4.931], [-1.553, -2.472, -4.931], [-1.553, -4.371, -4.931], [-4.659, -2.472, -4.931], [-4.659, -4.371, -4.931], [-1.553, -4.959, -3.138], [-7.765, -6.858, -3.138], [-4.659, -4.959, -3.138], [-4.659, -6.858, -3.138], [-7.765, -9.932, -3.138], [-4.659, -1.885, -3.138], [-4.659, -9.932, -3.138], [-1.553, -1.885, -3.138], [-3.106, -7.446, -2.242], [-3.106, -9.345, -2.242], [-6.212, -7.446, -2.242], [-6.212, -9.345, -2.242], [-6.212, -2.472, -2.242], [-6.212, -4.371, -2.242], [-3.106, -2.472, -2.242], [-3.106, -4.371, -2.242], [-6.212, -4.959, -0.448], [-6.212, -6.858, -0.448], [-3.106, -4.959, -0.448], [-3.106, -6.858, -0.448], [-6.212, -9.932, -0.448], [-3.106, -1.885, -0.448], [-3.106, -9.932, -0.448], [-6.212, -1.885, -0.448], [-7.765, -7.446, 0.448], [-7.765, -9.345, 0.448], [-4.659, -7.446, 0.448], [-4.659, -9.345, 0.448], [-4.659, -2.472, 0.448], [-4.659, -4.371, 0.448], [-1.553, -2.472, 0.448], [-1.553, -4.371, 0.448], [-4.659, -4.959, 2.242], [-4.659, -6.858, 2.242], [-1.553, -4.959, 2.242], [-7.765, -6.858, 2.242], [-4.659, -9.932, 2.242], [-1.553, -1.885, 2.242], [-7.765, -9.932, 2.242], [-4.659, -1.885, 2.242], [-6.212, -7.446, 3.138], [-6.212, -9.345, 3.138], [-3.106, -7.446, 3.138], [-3.106, -9.345, 3.138], [-3.106, -2.472, 3.138], [-3.106, -4.371, 3.138], [-6.212, -2.472, 3.138], [-6.212, -4.371, 3.138], [-3.106, -4.959, 4.931], [-3.106, -6.858, 4.931], [-6.212, -4.959, 4.931], [-6.212, -6.858, 4.931], [-3.106, -9.932, 4.931], [-6.212, -1.885, 4.931], [-6.212, -9.932, 4.931], [-3.106, -1.885, 4.931], [-4.66, -7.445, 5.821], [-4.659, -9.344, 5.829], [-7.764, -7.442, 5.822], [-7.766, -9.341, 5.828], [-1.552, -2.476, 5.821], [-1.552, -4.374, 5.843], [-4.659, -2.475, 5.819], [-4.66, -4.373, 5.836], [-4.66, 0.012, 7.602], [-1.554, 0.01, 7.603], [-4.659, -4.966, 7.619], [-7.758, -4.958, 7.633], [-4.658, -1.884, 7.625], [-1.548, -1.888, 7.63], [-4.661, -6.862, 7.629], [-7.764, -6.856, 7.632], [-6.214, -9.339, 8.507], [-3.108, -9.347, 8.51], [-3.104, -2.486, 8.501], [-6.205, -2.49, 8.51], [-3.115, -4.375, 8.531], [-3.107, -7.446, 8.503], [-6.214, -7.436, 8.518], [-6.195, -4.381, 8.555], [-3.113, -0.004, 10.261], [-6.212, -0.012, 10.268], [-3.105, -1.882, 10.308], [-3.081, -4.941, 10.319], [-6.195, -1.892, 10.33], [-3.117, -6.834, 10.308], [-6.213, -6.832, 10.347], [-6.206, -4.937, 10.367], [-4.671, -9.322, 11.128], [-7.775, -9.303, 11.132], [-1.545, -4.33, 11.15], [-4.662, -7.402, 11.23], [-1.554, -2.48, 11.263], [-4.638, -2.43, 11.282], [-7.793, -7.363, 11.252], [-4.632, -4.372, 11.327], [-7.646, -9.642, 13.007], [-4.545, -9.611, 13.012], [-4.217, -4.64, 13.224], [-1.827, -4.862, 13.233], [-3.221, -1.803, 13.466], [-6.264, -1.694, 13.453], [-3.553, -7.289, 13.546], [-6.676, -7.375, 13.588], [-5.328, -3.293, 15.372], [-5.342, -6.057, 15.514], [-8.758, -9.397, 15.269], [-5.69, -9.46, 15.266], [-2.286, -3.295, 15.466], [-2.292, -6.072, 15.609], [-6.907, -4.595, 17.057], [-3.985, -1.323, 16.35], [-3.986, -7.862, 16.645], [-0.876, -1.307, 16.295], [-7.069, -7.838, 16.638], [-3.842, -4.591, 17.087], [-5.559, -2.576, 18.152], [-5.545, -9.568, 18.106], [-2.429, -6.595, 18.424], [-2.359, -2.591, 18.166], [-8.596, -9.567, 18.097], [-5.509, -6.602, 18.424], [-0.868, -1.098, 19.777], [-7.081, -8.088, 20.076], [-4.007, -4.611, 19.825], [-7.106, -4.616, 19.807], [-3.974, -1.148, 19.775], [-3.973, -8.079, 20.089]]}, "structure_relaxed_in_r2scan": {"lattice_angstrom": [[-6.212, 0.0, 0.0], [-3.106, -9.947, 0.0], [-0.864, -3.226, 36.958]], "species": ["Pd", "Pd", "Pd", "Pd", "Pd", "Pd", "Pd", "Pd", "Pd", "Pd", "Pd", "Pd", "Ti", "Ti", "Ti", "Ti", "Al", "Al", "Al", "Al", "N", "N", "N", "N", "Al", "Al", "N", "N", "N", "N", "Al", "Al", "N", "N", "Al", "Al", "Al", "Al", "N", "N", "N", "N", "N", "N", "Al", "Al", "Al", "Al", "Al", "N", "Al", "N", "Al", "N", "Al", "N", "Al", "N", "Al", "N", "Al", "N", "Al", "N", "Al", "N", "Al", "N", "Al", "N", "Al", "N", "Al", "N", "Al", "N", "Al", "N", "Al", "N", "Al", "N", "Al", "N", "Al", "N", "Al", "N", "Al", "N", "Al", "N", "Al", "N", "Al", "N", "Al", "N", "Al", "N", "Al", "N", "Al", "N", "Al", "N", "Al", "N", "Al", "N", "Al", "N", "Al", "N", "Al", "N", "Al", "N", "Al", "N", "Al", "N", "Al", "N", "Al", "N", "Al", "N", "Al", "Al", "Al", "Al", "N", "N", "N", "N", "N", "N", "Al", "Al", "N", "Al", "Al", "N", "Al", "Al", "N", "Al", "N", "N", "N", "Al", "N", "N", "N", "Al", "Al", "Al", "Al", "N", "Ti", "Ti", "Ti", "Pd", "Pd", "Pd", "Pd", "Pd", "Pd", "Pd", "Pd", "Pd", "Pd", "Pd", "Ti", "Ti", "Ti", "Ti", "Ti", "Ti", "Pd", "Pd", "Pd", "Pd", "Pd", "Pd", "Ti", "Ti", "Ti", "Ti", "Ti", "Ti"], "cartesian_positions_angstrom": [[-7.753, -9.594, -16.025], [-4.661, -9.597, -16.023], [-4.658, -3.196, -15.673], [-1.55, -3.191, -15.681], [-4.654, -6.602, -15.383], [-7.766, -6.601, -15.392], [-6.205, -1.285, -14.35], [-3.104, -1.294, -14.34], [-6.213, -4.591, -13.797], [-3.104, -4.592, -13.798], [-7.768, -9.076, -13.425], [-4.66, -9.077, -13.424], [-3.101, -7.083, -13.097], [-6.207, -7.084, -13.096], [-4.656, -2.667, -12.863], [-1.548, -2.667, -12.864], [-3.102, 0.017, -11.383], [-6.21, 0.017, -11.383], [-6.211, -4.882, -11.278], [-3.105, -4.881, -11.278], [-3.106, -1.934, -11.262], [-6.211, -1.933, -11.261], [-6.21, -6.796, -11.179], [-3.104, -6.795, -11.178], [-4.657, -7.493, -10.36], [-7.763, -7.493, -10.36], [-1.552, -4.304, -10.342], [-4.657, -9.39, -10.323], [-4.658, -4.304, -10.342], [-7.762, -9.39, -10.326], [-4.659, -2.418, -10.222], [-1.552, -2.418, -10.223], [-7.764, -6.863, -8.555], [-4.658, -6.863, -8.554], [-7.764, -4.967, -8.554], [-4.658, -4.967, -8.554], [-1.552, 0.036, -8.522], [-4.658, 0.036, -8.523], [-4.658, -1.864, -8.468], [-1.552, -1.864, -8.468], [-3.105, -4.374, -7.64], [-6.211, -4.374, -7.64], [-3.105, -9.334, -7.619], [-6.211, -9.334, -7.619], [-6.211, -7.439, -7.641], [-3.105, -7.439, -7.641], [-6.211, -2.475, -7.595], [-3.105, -2.475, -7.595], [-3.106, -4.962, -5.836], [-3.106, -6.857, -5.838], [-6.212, -4.962, -5.836], [-6.212, -6.857, -5.838], [-3.106, -9.926, -5.831], [-6.212, -1.882, -5.818], [-6.212, -9.926, -5.831], [-3.106, -1.882, -5.818], [-4.659, -7.446, -4.931], [-4.659, -9.345, -4.931], [-7.765, -7.446, -4.931], [-7.765, -9.345, -4.931], [-1.553, -2.472, -4.931], [-1.553, -4.371, -4.931], [-4.659, -2.472, -4.931], [-4.659, -4.371, -4.931], [-1.553, -4.959, -3.138], [-7.765, -6.858, -3.138], [-4.659, -4.959, -3.138], [-4.659, -6.858, -3.138], [-7.765, -9.932, -3.138], [-4.659, -1.885, -3.138], [-4.659, -9.932, -3.138], [-1.553, -1.885, -3.138], [-3.106, -7.446, -2.242], [-3.106, -9.345, -2.242], [-6.212, -7.446, -2.242], [-6.212, -9.345, -2.242], [-6.212, -2.472, -2.242], [-6.212, -4.371, -2.242], [-3.106, -2.472, -2.242], [-3.106, -4.371, -2.242], [-6.212, -4.959, -0.448], [-6.212, -6.858, -0.448], [-3.106, -4.959, -0.448], [-3.106, -6.858, -0.448], [-6.212, -9.932, -0.448], [-3.106, -1.885, -0.448], [-3.106, -9.932, -0.448], [-6.212, -1.885, -0.448], [-7.765, -7.446, 0.448], [-7.765, -9.345, 0.448], [-4.659, -7.446, 0.448], [-4.659, -9.345, 0.448], [-4.659, -2.472, 0.448], [-4.659, -4.371, 0.448], [-1.553, -2.472, 0.448], [-1.553, -4.371, 0.448], [-4.659, -4.959, 2.242], [-4.659, -6.858, 2.242], [-1.553, -4.959, 2.242], [-7.765, -6.858, 2.242], [-4.659, -9.932, 2.242], [-1.553, -1.885, 2.242], [-7.765, -9.932, 2.242], [-4.659, -1.885, 2.242], [-6.212, -7.446, 3.138], [-6.212, -9.345, 3.138], [-3.106, -7.446, 3.138], [-3.106, -9.345, 3.138], [-3.106, -2.472, 3.138], [-3.106, -4.371, 3.138], [-6.212, -2.472, 3.138], [-6.212, -4.371, 3.138], [-3.106, -4.959, 4.931], [-3.106, -6.858, 4.931], [-6.212, -4.959, 4.931], [-6.212, -6.858, 4.931], [-3.106, -9.932, 4.931], [-6.212, -1.885, 4.931], [-6.212, -9.932, 4.931], [-3.106, -1.885, 4.931], [-4.66, -7.444, 5.834], [-4.66, -9.342, 5.82], [-7.764, -7.44, 5.836], [-7.766, -9.339, 5.819], [-1.552, -2.473, 5.834], [-1.551, -4.372, 5.835], [-4.66, -2.474, 5.832], [-4.66, -4.372, 5.827], [-4.662, 0.02, 7.611], [-1.558, 0.02, 7.614], [-4.659, -4.957, 7.63], [-7.758, -4.95, 7.645], [-4.66, -1.878, 7.615], [-1.548, -1.881, 7.62], [-4.661, -6.854, 7.623], [-7.763, -6.848, 7.625], [-6.219, -9.327, 8.499], [-3.11, -9.336, 8.499], [-3.105, -2.473, 8.514], [-6.207, -2.477, 8.529], [-3.114, -4.363, 8.521], [-3.105, -7.434, 8.524], [-6.214, -7.425, 8.538], [-6.195, -4.368, 8.546], [-3.126, 0.008, 10.274], [-6.223, 0.003, 10.278], [-3.107, -1.866, 10.285], [-3.081, -4.919, 10.332], [-6.197, -1.876, 10.316], [-3.111, -6.809, 10.299], [-6.211, -6.804, 10.331], [-6.206, -4.912, 10.383], [-4.679, -9.301, 11.106], [-7.788, -9.279, 11.122], [-1.549, -4.292, 11.152], [-4.658, -7.373, 11.249], [-1.564, -2.434, 11.304], [-4.638, -2.393, 11.304], [-7.785, -7.323, 11.291], [-4.63, -4.348, 11.331], [-7.735, -9.591, 12.994], [-4.639, -9.582, 12.99], [-4.163, -4.602, 13.218], [-1.824, -4.979, 13.188], [-3.335, -1.763, 13.485], [-6.353, -1.662, 13.485], [-3.54, -7.317, 13.548], [-6.533, -7.43, 13.563], [-5.303, -3.28, 15.368], [-5.342, -6.044, 15.52], [-8.81, -9.43, 15.304], [-5.675, -9.493, 15.31], [-2.293, -3.289, 15.428], [-2.284, -6.1, 15.604], [-6.91, -4.618, 17.018], [-3.981, -1.333, 16.408], [-3.994, -7.86, 16.71], [-0.874, -1.349, 16.335], [-7.07, -7.88, 16.664], [-3.825, -4.612, 17.086], [-5.544, -2.617, 18.137], [-5.503, -9.622, 18.145], [-2.398, -6.664, 18.472], [-2.362, -2.628, 18.15], [-8.593, -9.615, 18.152], [-5.582, -6.667, 18.484], [-0.857, -1.19, 19.821], [-7.078, -8.164, 20.132], [-3.979, -4.718, 19.84], [-7.074, -4.707, 19.834], [-3.958, -1.21, 19.793], [-3.974, -8.144, 20.122]]}}], "notes_on_the_results": {"notes": ["the search could add or remove atoms at the chemical potentials given, as if from a reservoir, and the interface energy includes what that gained; had the two crystals been their only source, with pure elements left over, the same cells would give 1.75 J/m², or less if those elements reacted in turn"]}, "run_times": ["structure search with the learned potential PET-MAD, 2 runs (168 to 192 atoms): 627 to 879 s each on 16 vCPUs (AMD EPYC).", "r²SCAN relaxation in our DFT code, 2 runs (168 to 192 atoms): 360 to 569 s each on 16 vCPUs (Intel Xeon).", "r²SCAN single point in our DFT code (168 atoms): 3,845 s on 16 vCPUs (Intel Xeon).", "r²SCAN single point in our DFT code (192 atoms): 276 s on 16 vCPUs (AMD EPYC)."]}